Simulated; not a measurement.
{"formula": "K2PbBeBr6", "space_group": "R3", "property": "refractive index and optical absorption", "method": {"name": "r²SCAN with spin–orbit coupling, by independent particles, with the shift that would give HSE06's gap without the coupling, and without excitons, local fields or phonons", "program": "dft", "known_error": "In our tests it missed 15 measured gaps of compounds of Tl, Pb or Bi by 0.4 eV on average, mostly too low, and eight refractive indices were 4% too high."}, "notes": ["Each transition is smeared by 0.1 eV, which limits how well an onset is placed.", "In our tests on five halides of Tl or Pb, HSE06's gap with the coupling was 0.4 to 1.0 eV narrower than the measured one.", "The remaining notes are on the crystal's structure and ground state.", "Without spin–orbit coupling, the gap in r²SCAN+rVV10 of a halide of Tl or Pb is typically about 10% too narrow.", "With spin–orbit coupling a gap in r²SCAN+rVV10 is usually too narrow, so it needn't be nearer the real one than the gap without."], "values": {"refractive_index_at_long_wavelengths": 1.79, "electronic_permittivity": 3.2, "refractive_index_at_589_nm": 1.84, "refractive_index_at_589_nm_by_polarisation": {"across c": 1.87, "along c": 1.79}, "birefringence_at_long_wavelengths": 0.073, "birefringence_at_589_nm": 0.084, "abbe_number": 19, "onset_of_direct_absorption_at_1_per_μm_eV": 4.25, "onset_above_band_gap_eV": 0.1, "onset_of_direct_absorption_at_10_per_μm_eV": 4.25, "direct_absorption_at_589_nm_per_μm": 0, "efficiency_of_an_ideal_solar_cell_0.5_μm_thick_by_direct_absorption_percent": 0.0}, "structure": {"cell": {"a": 7.612, "c": 21.3}, "sites": [["K", "3a", 0, 0, 0], ["K", "3a", 0, 0, 0.4934], ["Pb", "3a", 0, 0, 0.7053], ["Be", "3a", 0, 0, 0.2623], ["Br", "9b", -0.0055, 0.6079, 0.439], ["Br", "9b", 0.0389, 0.2917, 0.2654]], "relaxed_in": "r²SCAN+rVV10", "starting_structure": "a calculated one from the Alexandria database"}, "ground_state": {"method": "r²SCAN+rVV10", "program": "dft", "energy_above_hull_meV_per_atom": 104, "magnetic_order": "none"}, "notes_on_the_results": {"notes": ["Every transition is moved up by 0.44 eV, which without the coupling would make the least direct gap 4.74 eV, as in HSE06. The coupling narrows r²SCAN's least direct gap by 0.49 eV, to 3.81 eV, which the shift makes 4.25 eV. It narrows r²SCAN's band gap by 0.50 eV, and the same change turns the 4.65 eV in HSE06 into 4.15 eV.", "Up to 11 eV, the mean ε₂, smoothed by 0.1 eV, has 5 peaks, of which the lowest in energy and the most prominent are 3.2 at 4.3 eV, 3.2 at 5.7 eV, 3.1 at 6.8 eV and 3.6 at 10.1 eV.", "Without the coupling, by the same functional and shift, absorption would reach 1 per μm at 4.74 eV, which is 0.09 eV above its band gap of 4.65 eV; the index at 589 nm would be 1.82; the Abbe number would be 22.8; a film's efficiency would be 0.0%."]}, "run_times": {"this_property": ["r²SCAN single point, 2 runs (10 atoms): 4 s (3×3×3 k-mesh) and 8 s (5×5×5 k-mesh) on 4 vCPUs (AMD EPYC).", "r²SCAN single point with band energies, 2 runs (10 atoms, 3×3×3 k-mesh): 12 s (bands at 52 k-points) and 12 s (bands at 47 k-points) on 4 vCPUs (AMD EPYC).", "HSE06 single point with band energies (10 atoms, 16 k-points, bands at 4 k-points): 15 s on 16 vCPUs (AMD EPYC).", "r²SCAN+SOC single point with band energies (10 atoms, 3×3×3 k-mesh, with a search for the band edges over many further k-points): 13 s on 16 vCPUs (Intel Xeon).", "r²SCAN+SOC single point with independent-particle optics (10 atoms, 4×4×4 k-mesh, 12×12×12 k-mesh for the optics, 198 bands): 3.7 min on 16 vCPUs (AMD EPYC).", "r²SCAN single point with independent-particle optics (10 atoms, 4×4×4 k-mesh, 12×12×12 k-mesh for the optics, 99 bands): 65 s on 16 vCPUs (Intel Xeon).", "r²SCAN single point with independent-particle optics (10 atoms, 4×4×4 k-mesh, 99 bands, k·p interpolation between the k-points): 24 s on 4 vCPUs (AMD EPYC).", "Together these used 87 vCPU-minutes."]}}